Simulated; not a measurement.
{"formula": "Y8As3PTe4", "space_group": "R-3m", "property": "optical response and colour of a metal", "method": {"name": "r²SCAN+rVV10", "program": "dft", "known_error": "In our tests on 21 metals, its reflectance near 633 nm missed the measured one by 4 percentage points in the median, but by 19 to 28 in copper, TiN and AuAl₂, and in an earlier test by 38 in VN."}, "notes": ["The spectrum is that of independent particles, without local fields or spin–orbit coupling. The free electrons' damping isn't calculated, but taken as 0.1 eV. The transitions between bands are smeared by 0.1 eV, and their lifetimes, which would smooth peaks and dips, are left out.", "A reflectance is a flat surface's at normal incidence, and the colour is that of its mirror reflection in daylight. They and ε are means over polarisations. The film is free-standing and has that mean ε, and the sunlight is AM1.5G. The sphere is far smaller than the wavelength, and a value for a range is a mean over photon energy. The dip is the lowest clear local minimum from 390 to 750 nm, and its place is only rough.", "The lowest plasmon is taken as the first energy at which ε₁ rises through zero with an ε₂ under 2, or under 5 if that zero is sharp. The strongest peak of energy loss can lie far higher. Over 8 eV ε₁ often grazes zero, so the plasmon can be many eV wide, and another zero could have counted. Its energy hasn't been tested against measurement."], "structure": {"cell": {"a": 8.335, "c": 21.073}, "sites": [["Y", "6c", 0, 0, 0.2395], ["Y", "18h", 0.1639, 0.8361, 0.5718], ["As", "9d", 0.5, 0, 0.5], ["P", "3b", 0, 0, 0.5], ["Te", "3a", 0, 0, 0], ["Te", "9e", 0.5, 0, 0]], "relaxed_in": "r²SCAN+rVV10", "starting_structure": "a calculated one from the Alexandria database"}, "values": {"unscreened_plasma_energy_of_free_electrons_eV": 3.88, "least_unscreened_plasma_energy_over_polarisations_eV": 2.93, "polarisation_of_plasmon_and_onset": "across c", "lowest_plasmon_eV": 16.23, "interband_onset_eV": null, "reflectance_percent": {"450 nm": 30, "550 nm": 26, "633 nm": 23, "650 nm": 22}, "permittivity_at_633_nm": {"ε1": 5.7, "ε2": 4.1}, "dip_in_reflectance": {"wavelength_nm": 710, "reflectance_percent": 19}, "interband_ε2": {"0.5 eV": 9.9, "0.75 eV": 3.9, "1 eV": 2.0, "1.25 eV": 2.4, "1.5 eV": 6.9, "2 eV": 4.1, "3 eV": 7.2, "5 eV": 10}, "colour_CIELAB": {"L*": 58, "a*": -1, "b*": -6, "C*": 6}, "sunlight_absorbed_by_an_opaque_piece_percent": 61, "daylight_through_a_10_nm_film_percent": 58, "width_of_hyperbolic_range_eV": 0.42, "absorption_of_a_small_sphere_in_water_um2_per_um3": {"400 to 700 nm": 10, "700 to 1350 nm": 15}, "mean_interband_ε2_from_800_to_2500_nm": 4.3}, "ground_state": {"method": "r²SCAN+rVV10", "program": "dft", "energy_above_hull_meV_per_atom": 14, "magnetic_order": "none"}, "notes_on_the_results": {"notes": ["The free electrons' plasma energy is 3.88 eV (4.3 across c and 2.9 along c). The plasmon is given for light polarised across c, where the crystal conducts best. That polarisation's ε₁ first rises through zero at 1.54 eV, but with an ε₂ of 3.0 that is too damped to count as a plasmon. With such a loss a zero counts only if its width is under a fifth of its energy, and this one's width is 0.57 eV. The lowest zero that is sharp, or has little loss, is the plasmon at 16.23 eV. By axis, the lowest plasmons are: none under 8 eV (a zero at 1.54 eV is too damped) across c and 0.82 eV along c.", "Up to 8 eV, the mean ε₂ of the transitions between bands has local peaks of 7.2 at 1.5 eV and 11 at 4.6 eV. For light polarised across c, the ε₂ of the transitions between bands is already over 1 at 0.3 eV, the lowest energy that is looked at, so no onset is given. A clear window, in which it stays under 1 just above the plasmon, is looked for only where the plasmon lies under 5 eV.", "At 633 nm, depending on the polarisation, it reflects 20% across c and 27% along c, a contrast of 7 points.", "Between 0.5 and 5 eV, a small sphere of it in water absorbs with its most prominent peak at 1.26 eV, where its cross-section for each volume is 34 μm² per μm³ and ε is −3.6 + 2.7i for the polarisation that absorbs most. The sphere's plasmon needs ε₁ near −3.5 and a small ε₂.", "From 0.87 eV to 1.29 eV the crystal is hyperbolic: ε₁ is negative for one polarisation and positive for another, and in both larger in size than ε₂. The loss matters least at 0.95 eV, where ε is −15 + 5.2i across c and 4.5 + 1.6i along c. Its lower end is set by the positive ε₁, and just beyond it ε is 1.6 + 2.0i along c. Its upper end is set by the negative ε₁, and just beyond it ε is −2.6 + 2.8i across c."]}, "run_times": {"this_property": ["r²SCAN+rVV10 single point with independent-particle optics (16 atoms, 162 k-points, 81-point k-mesh for the optics, 258 bands, k·p interpolation between the k-points): 54 s on 16 vCPUs (AMD EPYC)."]}}